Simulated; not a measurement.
{"formula": "Y", "space_group": "P6_3/mmc", "property": "relaxed structure and ground state", "method": {"name": "r²SCANh", "program": "dft", "in_general": "The crystal is relaxed with density functional theory in a plane-wave PAW code, using r²SCANh, a hybrid of r²SCAN with a tenth of exact exchange, with spin. DFT starts from a learned potential's guess (PET-MAD or PET-OMat) where that lies near the starting structure, and from the starting structure too where the guess goes far. A few collinear magnetic orders are tried wherever a moment survives, and the relaxation keeps the starting symmetry unless such an order lowers it. All this is at 0 K, for perfectly ordered crystals, without zero-point energy, spin–orbit coupling, a Hubbard U or long-range dispersion forces. Here r²SCAN relaxes each crystal first and searches its magnetic orders. r²SCANh then relaxes it again on a coarser k-mesh, and its energy is corrected to the usual mesh by the change that r²SCAN shows between the two. That leaves an error of about 2 meV per atom in an insulator, and up to 20 in a metal. Where both functionals give a crystal no moments and a gap of over 0.15 eV, and r²SCAN shows that the coarser mesh displaces its structure, that is corrected in the same way.", "caveats": ["In a magnetic alloy or element, r²SCANh has several states of the d orbitals, and one of lower symmetry may lie below this one. In our tests in HSE06 one did in four of eight such metals, by 0.04 to 0.21 eV per atom. Opposed spins can themselves lower the symmetry and reach such a state, so the difference between the two orders may be off by as much."]}, "notes": ["In a magnetic alloy or element, r²SCANh has several states of the d orbitals, and one of lower symmetry may lie below this one. In our tests in HSE06 one did in four of eight such metals, by 0.04 to 0.21 eV per atom. Opposed spins can themselves lower the symmetry and reach such a state, so the difference between the two orders may be off by as much.", "r²SCANh began from r²SCAN's result, and ran on a coarser k-mesh. Its energy is corrected to the usual mesh by the change that r²SCAN shows between the two, which in a metal leaves it uncertain by 5 to 20 meV per atom."], "structure": {"cell": {"a": 3.646, "c": 5.907}, "sites": [["Y", "2c", "1/3", "2/3", 0.25]], "relaxed_in": "r²SCANh", "starting_structure": "a measured one from the Crystallography Open Database", "before_relaxation": {"space_group": "P6_3/mmc", "cell": {"a": 3.651, "c": 5.747}, "sites": [["Y", "2c", "1/3", "2/3", 0.25]]}}, "values": {"volume_Å3_per_atom": 33.99, "density_g_per_cm3": 4.34, "formation_energy_eV_per_atom": 0.0, "band_gap_eV": 0.0, "magnetic_order": "ferromagnetic", "net_spin_moment_μB_per_formula_unit": 0.75, "largest_atomic_spin_moment_μB": 0.44}, "measured": ["Measured at an unlisted temperature: a = 3.647 Å and c = 5.731 Å (Spedding et al., Acta Crystallographica, 1956; COD 9010984). The relaxed volume is 3.0% larger.", "The calculation began from the structure of COD 1539818 (Journal of Nuclear Materials 2, 209, 1960)."], "notes_on_the_results": {"notes": ["Relaxed Y: space group P6_3/mmc, 2 atoms in the primitive cell, 33.99 Å³ per atom, 4.34 g/cm³", "Neighbours: Y has 12 Y (6 at 3.63 and 6 at 3.65 Å) [anticuboctahedron].", "Formation energy: 0.000 eV per atom, from hcp Y (space group P6_3/mmc, ferromagnetic in the lowest state that our search found in r²SCANh, unlike the real metal; the moments lower it by about 75 meV per atom).", "Magnetism: ferromagnetic, with a net moment of 0.75 μB per formula unit (μ₀M = 0.255 T). The moments within atomic spheres, whose radii are about 0.4 of each atom's shortest bond and so grow with it, are Y 0.44 μB. r²SCAN searched the magnetic orders from eight collinear starts, and its best with opposed spins was then relaxed in r²SCANh too. In r²SCANh that lies 4.0 meV per Y above parallel spins, give or take 20 on these k-meshes, which is too little to rank them. In r²SCAN itself, the best order with opposed spins lies 6.0 meV per Y above parallel spins.", "r²SCAN had relaxed the crystal to 33.74 Å³ per atom.", "Band gap (r²SCANh): none, so it is a metal."]}, "run_times": {"this_calculation": ["r²SCAN single point, 11 runs: from 2 s (2 atoms, 1,008 k-points, light settings) to 84 s (4 atoms, 504 k-points, spin-polarised, light settings) on 4 vCPUs, summing to 4.0 min.", "r²SCAN single point, 3 runs (spin-polarised): from 16 s (8 atoms, 252 k-points, light settings) to 22 s (4 atoms, 1,800 k-points) on 16 vCPUs, summing to 60 s.", "r²SCAN relaxation (2 atoms, 1,764 k-points, spin-polarised, 4 steps): 30 s on 4 vCPUs (AMD EPYC).", "r²SCAN relaxation, 2 runs (spin-polarised): 16 s (2 atoms, 3,888 k-points, 3 steps) and 45 s (4 atoms, 1,944 k-points, 4 steps) on 16 vCPUs (Intel Xeon).", "r²SCANh single point, 2 runs (spin-polarised): 1.9 min (2 atoms, 968 k-points) and 3.9 min (4 atoms, 484 k-points) on 16 vCPUs.", "r²SCANh relaxation, 2 runs (spin-polarised): 1.7 min (2 atoms, 968 k-points, 3 steps) and 7.1 min (4 atoms, 484 k-points, 4 steps) on 16 vCPUs.", "Together these used 4.7 vCPU-hours."]}}